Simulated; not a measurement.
{"formula": "Zr3TiPd2", "space_group": "P4mm", "property": "optical response and colour of a metal", "method": {"name": "r²SCAN", "program": "dft", "known_error": "In our tests on 21 metals, its reflectance near 633 nm missed the measured one by 4 percentage points in the median, but by 19 to 28 in copper, TiN and AuAl₂, and in an earlier test by 38 in VN."}, "notes": ["The spectrum is that of independent particles, without local fields or spin–orbit coupling. The free electrons' damping isn't calculated, but taken as 0.1 eV. The transitions between bands are smeared by 0.1 eV, and their lifetimes, which would smooth peaks and dips, are left out.", "A reflectance is a flat surface's at normal incidence, and the colour is that of its mirror reflection in daylight. They and ε are means over polarisations. The film is free-standing and has that mean ε, and the sunlight is AM1.5G. The sphere is far smaller than the wavelength, and a value for a range is a mean over photon energy.", "The lowest plasmon is taken as the first energy at which ε₁ rises through zero with an ε₂ under 2, or under 5 if that zero is sharp. The strongest peak of energy loss can lie far higher. Over 8 eV ε₁ often grazes zero, so the plasmon can be many eV wide, and another zero could have counted. Its energy hasn't been tested against measurement."], "values": {"unscreened_plasma_energy_of_free_electrons_eV": 4.12, "least_unscreened_plasma_energy_over_polarisations_eV": 3.59, "polarisation_of_plasmon_and_onset": "across c", "lowest_plasmon_eV": 12.41, "interband_onset_eV": null, "reflectance_percent": {"450 nm": 59, "550 nm": 63, "633 nm": 65, "650 nm": 65}, "permittivity_at_633_nm": {"ε1": -7.8, "ε2": 30}, "interband_ε2": {"0.5 eV": 32, "0.75 eV": 45, "1 eV": 44, "1.25 eV": 34, "1.5 eV": 37, "2 eV": 29, "3 eV": 12, "5 eV": 9.2}, "plasmonic_quality_−ε1/ε2_at_633_nm": 0.26, "colour_CIELAB": {"L*": 83, "a*": 1, "b*": 3, "C*": 4}, "sunlight_absorbed_by_an_opaque_piece_percent": 38, "daylight_through_a_10_nm_film_percent": 18, "width_of_hyperbolic_range_eV": 0.0, "absorption_of_a_small_sphere_in_water_um2_per_um3": {"400 to 700 nm": 14, "700 to 1350 nm": 3.6}, "mean_interband_ε2_from_800_to_2500_nm": 39}, "structure": {"cell": {"a": 3.266, "c": 10.696}, "sites": [["Zr", "1a", 0, 0, 0], ["Zr", "1a", 0, 0, 0.3261], ["Zr", "1b", 0.5, 0.5, 0.5212], ["Ti", "1b", 0.5, 0.5, 0.8262], ["Pd", "1a", 0, 0, 0.6872], ["Pd", "1b", 0.5, 0.5, 0.1626]], "relaxed_in": "r²SCAN", "starting_structure": "a calculated one from the Open Quantum Materials Database"}, "ground_state": {"method": "r²SCAN", "program": "dft", "energy_above_hull_meV_per_atom": 19, "magnetic_order": "none"}, "notes_on_the_results": {"notes": ["The free electrons' plasma energy is 4.12 eV (4.4 across c and 3.6 along c). The plasmon is given for light polarised across c, where the crystal conducts best. That polarisation's ε₁ first rises through zero at 0.62 eV, but with an ε₂ of 33 that is too damped to count as a plasmon. The lowest zero that is sharp, or has little loss, is the plasmon at 12.41 eV.", "Up to 8 eV, the mean ε₂ of the transitions between bands has local peaks of 47 at 0.9 eV and 14 at 4.6 eV. For light polarised across c, the ε₂ of the transitions between bands is already over 1 at 0.3 eV, the lowest energy that is looked at, so no onset is given. A clear window, in which it stays under 1 just above the plasmon, is looked for only where the plasmon lies under 5 eV.", "At 633 nm, depending on the polarisation, it reflects 66% across c and 62% along c, a contrast of 4 points.", "Between 0.5 and 5 eV, a small sphere of it in water absorbs with its most prominent peak at 3.56 eV, where its cross-section for each volume is 40 μm² per μm³ and ε is −0.14 + 7.8i for the polarisation that absorbs most. By 5 eV that cross-section has risen further, to 58. The sphere's plasmon needs ε₁ near −3.5 and a small ε₂.", "From 0.77 eV to 1.42 eV, ε₁ is negative for one polarisation and positive for another, and that is the widest of several such stretches. But to count as hyperbolic it has to be larger in size than ε₂ in both, and no such range is 0.05 eV wide. Within that stretch it comes nearest at 1.23 eV, where ε is 11 + 38i across c and −9.0 + 31i along c."]}, "run_times": {"this_property": ["r²SCAN single point with independent-particle optics (6 atoms, 512 k-points, 128-point k-mesh for the optics, 108 bands, k·p interpolation between the k-points): 53 s on 4 vCPUs (AMD EPYC)."]}}